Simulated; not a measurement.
{"step": "RuH(PF3)3* → Ru(PF3)3* + H*", "face": "Ru(0001)", "about": "Part of a network of reactions for the thermal atomic layer deposition of Ru on itself. The slab was cut from the crystal at rev-vdW-DF2's lattice (a = 2.711, c = 4.276 Å), and is 6.4 Å thick, with its lowest 50% of atoms held. In rev-vdW-DF2's tests of this slab with Cl, CO and an adatom, a finer k-mesh than the energies' moved an energy of adsorption by up to 0.01 eV (0.5%), a wider cell (where the site was the same) by 0.01 eV (0.6%), and more held layers by 0.07 eV (3.3%), where the percentages are of those energies' mean size.", "method": "Plane-wave PAW DFT in our DFT code. rev-vdW-DF2 made the structures and vibrations, from starts that learned potentials proposed, and r²SCAN+rVV10, optB88-vdW and RPBE are single points on those structures. optB88-vdW is close kin to rev-vdW-DF2, so their agreement shows little, and RPBE has no dispersion, so it binds large fragments too weakly. A star marks what is adsorbed. Each fragment is alone in its cell on a clean face, where a film that grows is crowded and rough. Energies are electronic, with no zero-point energy unless they say so. The slab is Ru100, with its lowest 50 atoms held, in a cell of 1.59 nm² by 25 Å, with a dipole correction. Its k-mesh is 2×2 shifted for structures and 3×3 shifted for energies, which are extrapolated from a Gaussian smearing of 0.2 eV. Each energy had a search for lower electronic states. rev-vdW-DF2's also tested for a magnet, and the other methods have spin only where it found one. Wavenumbers are with the slab held still, so by the reduced mass the stretch of a bond to one of its atoms is too low, by up to about half where that atom is much the lighter. Reactants and products are each at their lowest found, and apart, from runs that aren't among those timed here. Atoms count as bonded within 1.22 times the sum of their covalent radii plus 0.1 Å, and hollows of different stacking aren't told apart.", "search": "The learned potential PET-MAD began 18 scans and 40 guesses with the bonds half made, and refined the lowest, which it also tried at 24 other places. Another learned potential climbed from 32 copies of the lowest tops. DFT tried 3 of the lowest paths, and a lower one may exist. Moves between sites and conformers are taken to be faster than the step. One calculator jumped between all these structures, which is the likely cause of any warning on its trajectory's energy.", "known_errors": ["Against 15 barriers of small molecules on Ru, Rh, Ir and NiAl, derived from measurements (three are those of functionals that match molecular beams, one of them RPBE), the mean absolute error was 0.41 eV (46% of the mean size) in rev-vdW-DF2, 0.50 (55%) in r²SCAN+rVV10, 0.35 (39%) in optB88-vdW and 0.16 (18%) in RPBE. On average rev-vdW-DF2 put the 7 from the gas 0.56 eV (77%) too low, the 5 splittings on the surface 0.29 eV (31%) too low and the 3 recombinations 0.28 eV (22%) too high. In rev-vdW-DF2, 29 differences between them of over 0.2 eV (0.87 on average) were 58% off, and 86% had the right sign. So rev-vdW-DF2 missed our pass mark (0.2 eV and 25%, with differences under 50% off and 85% right in sign). RPBE met it. Trends between faces are barely tested. No measured case had a halogen, a precursor or a large ligand, or was on Mo or a silicide.", "In all 26 whole reactions that were checked against tabulated enthalpies (of metal halides, carbonyls and RuO₄), all four methods put the way from the gaseous precursor to the film too far uphill, by a mean 1.6 to 1.9 eV a molecule (47% to 57% of the mean size). Their spread doesn't show this error, and how it's shared among the steps is unknown.", "A random 162 steps were searched again on PET-MAD alone, about three times as hard and from another seed. In rev-vdW-DF2 its top was over 0.1 eV lower (about 14% of a typical barrier) in 24, and that much higher in 11. Only 10 of the lower ones were converged saddles that lead to the products, and those were at most 0.5 eV lower.", "As a test of the program alone, VASP made r²SCAN+rVV10 single points on the same structures for 1099 steps of smaller fragments without spin. Its barriers differed from our DFT code's by a mean 0.004 eV (0.6% of their mean size), and by at most 0.03."], "outcome": "The top is a saddle that was converged on DFT's forces, with a negative curvature along its mode. DFT relaxations from its two sides gave the structures before and after it. Those could stop at 0.05 eV/Å, so either may be a shelf and no true minimum.", "top_above_the_reactants_eV": {"rev-vdW-DF2": 0.12, "r²SCAN+rVV10": 0.12, "optB88-vdW": 0.12, "RPBE": 0.19, "range": "0.07 eV, 51% of their mean size (0.00 eV without RPBE)"}, "reaction_energy_eV": {"rev-vdW-DF2": -0.15, "r²SCAN+rVV10": -0.17, "optB88-vdW": -0.15, "RPBE": -0.12, "range": "0.05 eV, 34% of their mean size (0.02 eV without RPBE)", "signs": "agree"}, "rates": {"about": "By transition-state theory, at kT/h over the highest in free energy of the top and the two sides, with no tunnelling, diffusion or count of equivalent paths. Where two fragments meet, a constant is per site, and is to be multiplied by both coverages. The adsorbate's atoms vibrate harmonically on a rigid slab, with imaginary modes and those under 50 cm⁻¹ raised to that, which understates the entropy of what is loosely bound.", "°C": [200, 300, 400], "forward": {"rev-vdW-DF2_zero_point_change_to_the_top_eV": -0.03, "rev-vdW-DF2_prefactor_over_the_top_at_300_°C_per_s": "2.6e+12", "log10_rate_constant_per_s": {"rev-vdW-DF2": [11.4, 11.6, 11.8], "r²SCAN+rVV10": [11.4, 11.6, 11.8], "optB88-vdW": [11.4, 11.6, 11.8], "RPBE": [10.6, 11.0, 11.2], "range": [0.8, 0.6, 0.6], "range_without_RPBE": [0.0, 0.0, 0.0]}}, "backward": {"rev-vdW-DF2_zero_point_change_to_the_top_eV": -0.03, "rev-vdW-DF2_prefactor_over_the_top_at_300_°C_per_s": "2.1e+12", "log10_rate_constant_per_s": {"rev-vdW-DF2": [9.8, 10.3, 10.6], "r²SCAN+rVV10": [9.6, 10.1, 10.5], "optB88-vdW": [9.8, 10.2, 10.6], "RPBE": [9.3, 9.9, 10.3], "range": [0.5, 0.4, 0.3], "range_without_RPBE": [0.2, 0.2, 0.1]}}}, "in_rev-vdW-DF2": {"apart": {"RuH(PF3)3*": "Ru to 3 Ru; H to 2 Ru", "Ru(PF3)3*": "Ru to 3 Ru", "H*": "H to 3 Ru"}, "along_the_path": {"before": {"eV_against_the_top_on_the_structures_mesh": -0.05, "parting_Ru1–H14_Å": 1.9, "bonded": "Ru to 3 Ru; H to 2 Ru"}, "top": {"eV_against_the_top_on_the_structures_mesh": 0.0, "parting_Ru1–H14_Å": 2.39, "bonded": "Ru to 3 Ru; H to 3 Ru"}, "after": {"eV_against_the_top_on_the_structures_mesh": -0.16, "parting_Ru1–H14_Å": 3.57, "bonded": "Ru to 3 Ru; H to 3 Ru"}}, "at_the_top": {"bonds_to_the_slab_Å": {"Ru1–Ru(s)": [2.61, 2.63, 3.03], "H14–Ru(s)": [1.86, 1.9, 2.0]}, "own_bonds_Å": {"Ru1–P3": 2.21, "F2–P3": 1.58, "P3–F4": 1.58, "P3–F5": 1.58, "Ru1–P7": 2.18, "F6–P7": 1.61, "P7–F8": 1.58, "P7–F9": 1.58, "Ru1–P11": 2.21, "F10–P11": 1.59, "P11–F12": 1.58, "P11–F13": 1.58}, "bader_charge_e": -0.44, "bader_charges_e": {"Ru1": -0.05, "F2": -0.81, "P3": 2.37, "F4": -0.81, "F5": -0.79, "F6": -0.81, "P7": 2.32, "F8": -0.79, "F9": -0.81, "F10": -0.81, "P11": 2.35, "F12": -0.81, "F13": -0.79}, "work_function_eV": {"clean": 5.29, "with_it": 5.53}, "d_band_centre_of_the_bonded_atoms_when_clean_eV": -1.46, "largest_move_of_a_slab_atom_Å": 0.06, "wavenumbers_cm-1": "44i 20 29 35 39 41 51 56 59 67 77 122 175 180 188 195 199 210 249 284 307 309 332 337 352 358 368 375 484 491 503 725 760 779 792 801 805 808 813 820 859 1092", "structure_Å": "Ru1 0.00 0.00 2.19; F2 -3.00 -0.93 3.24; P3 -1.82 0.10 3.44; F4 -2.68 1.42 3.47; F5 -1.68 -0.08 5.00; F6 0.45 -3.28 2.64; P7 0.81 -1.79 3.13; F8 0.45 -2.05 4.65; F9 2.37 -2.00 3.28; F10 2.80 1.45 3.18; P11 1.22 1.40 3.39; F12 0.97 2.97 3.35; F13 1.25 1.25 4.96; H14 -0.76 1.99 1.11; Ru(s) -0.86 -1.09 -0.02; Ru(s) 1.87 -1.04 0.04; Ru(s) 0.57 1.33 -0.01; Ru(s) -2.16 1.26 0.06; Ru(s) -0.82 3.67 0.02"}}, "notes": ["Whatever has over nine atoms other than H is in a wider cell than the rest. Each energy is taken against its own cell's clean slab."], "run_times": ["a search for a fragment's poses with the learned potential PET-MAD (114 atoms): 2,082 s on 16 vCPUs (AMD EPYC).", "a search for a step's saddles with the learned potential PET-MAD (114 atoms): 1,435 s on 16 vCPUs (AMD EPYC).", "rev-vdW-DF2 search for a saddle and its ends in our DFT code, with the learned potential PET-MAD choosing the steps, 2 runs (114 atoms): 2,107 to 2,356 s each on 16 vCPUs (AMD EPYC).", "rev-vdW-DF2 relaxation of a slab in our DFT code (100 atoms): 82 s on 16 vCPUs (AMD EPYC).", "rev-vdW-DF2 single point on a slab in our DFT code, with a search for lower electronic states, 3 runs (100 to 114 atoms): 47 to 1,285 s each on 16 vCPUs (AMD EPYC).", "r²SCAN+rVV10 single point on a slab in our DFT code, with a search for lower electronic states, 2 runs (100 to 114 atoms): 266 to 725 s each on 16 vCPUs (AMD EPYC).", "optB88-vdW single point on a slab in our DFT code, with a search for lower electronic states, 2 runs (100 to 114 atoms): 78 to 180 s each on 16 vCPUs (AMD EPYC).", "RPBE single point on a slab in our DFT code, with a search for lower electronic states, 2 runs (100 to 114 atoms): 54 to 102 s each on 16 vCPUs (AMD EPYC).", "searches for saddles and their ends with a learned potential, and not DFT (114 atoms): 14 s on one shared H100.", "rev-vdW-DF2 force constants of an adsorbate by finite differences in our DFT code, 3 runs (114 atoms): 1,112 to 1,654 s each on 16 vCPUs (AMD EPYC)."]}